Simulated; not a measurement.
{"formula": "NdPt", "space_group": "Cmcm", "property": "electron–phonon coupling and superconductivity", "method": {"name": "Harmonic phonons and their coupling to the electrons by linear response in r²SCAN, without spin–orbit coupling, and then the isotropic Eliashberg equations, with an assumed μ* of 0.13, the conventional value (arXiv:cond-mat/9604124), which we take at the phonons' root mean square energy", "program": "our DFT code", "known_error": "In our tests on 39 superconductors it gave 0.3 to 5.5 times the measured transition temperature, and typically 1.3 times, on 20 its λ was typically 1.5 times the value inferred from experiment, and a few metals that hardly superconduct, or don't, got transitions of up to 12 K, but no crystal in those tests has 4f moments."}, "notes": ["The mesh of phonons stands for a supercell 12 Å wide. The electrons' smearing of 0.4 eV, with which the phonons were calculated, can hide a weak charge-density wave. For the sums over the Fermi surface, the phonons and their coupling were interpolated onto a much denser mesh.", "The 4f moments of Nd, which would break the pairs and could remove any transition, are left out. Spin–orbit coupling is left out, which may matter with Pt.", "A transition temperature of zero means that none was found down to 0.1 K.", "The remaining notes are on the crystal's structure and ground state.", "A real form can lie above another if it is made at high pressure or temperature. DFT can also misrank two forms, as r²SCAN puts rutile above anatase, and hcp Co above bcc.", "Nd is calculated as trivalent, with its 4f electrons held in the core, so their moment and levels are left out. Its PAW file is pslibrary's, regenerated with an added f projector that was set by agreement with VASP.", "The ground state's values with spin–orbit coupling are our DFT code's without it, plus the changes that VASP finds in r²SCAN, since our DFT code can't add it with our PAW files that hold 4f electrons in the core."], "caution": "Some of these results are doubtful; see the notes after them.", "values": {"electron_phonon_coupling_lambda": 0.35, "lambda_by_the_element_that_moves": {"Nd": 0.16, "Pt": 0.19}, "three_lowest_branches_share_of_lambda_percent": 40, "most_strongly_coupled_share_of_the_zone_that_gives_half_of_lambda_percent": 46, "superconducting_temperature_without_4f_moments_K": 0.0, "superconducting_temperature_at_other_mu_star_without_4f_moments_K": {"0.10": 0.16, "0.16": 0}, "superconducting_temperature_anisotropic_without_4f_moments_K": 0.0, "sommerfeld_coefficient_with_phonon_enhancement_mJ_per_K2_per_mol_of_formula_units": 4.0, "states_of_both_spins_at_fermi_level_per_eV_per_atom": 0.62, "plasma_energy_eV": 5.3, "root_mean_square_fermi_speed_1e6_m_per_s": 0.64, "coupling_weighted_logarithmic_mean_phonon_energy_meV": 9.2, "coupling_weighted_root_mean_square_phonon_energy_meV": 11, "lambda_times_mean_square_phonon_energy_meV2": 40, "phonon_energy_below_which_half_of_lambda_lies_meV": 9.8, "highest_phonon_energy_meV": 18}, "structure": {"cell": {"a": 3.915, "b": 10.85, "c": 4.538}, "sites": [["Nd", "4c", 0, 0.1372, 0.25], ["Pt", "4c", 0, 0.4124, 0.25]], "relaxed_in": "r²SCAN", "starting_structure": "a measured one from the Crystallography Open Database"}, "ground_state": {"method": "r²SCAN", "program": "our DFT code", "energy_above_hull_meV_per_atom": 6, "magnetic_order_without_4f_moments": "none"}, "notes_on_the_results": {"notes": ["With an eighth of the points on the mesh for the Fermi surface, λ comes out within 1%. The full mesh's density of states is within 3% of the converged one. The phonons' own mesh wasn't refined. The phonons were calculated directly at none of the wavevectors that would double the primitive cell, so an instability there could be missed.", "The remaining notes are on the crystal's structure and ground state.", "The crystal lies 6 meV per atom above another structure of this formula, one from the Materials Project in space group Pnma."]}, "run_times": {"this_property": ["Our DFT code, r²SCAN single point (4 atoms, 120 k-points): 8 s on 4 vCPUs (Intel Xeon).", "Our DFT code, r²SCAN relaxation (4 atoms, 420 k-points, 4 steps): 20 s on 4 vCPUs (Intel Xeon).", "Our DFT code, r²SCAN relaxation (4 atoms, 2,160 k-points, 5 steps): 19 s on 16 vCPUs (Intel Xeon).", "Our DFT code, r²SCAN DFPT electron–phonon coupling with its ground state, Boltzmann resistivity and Eliashberg equations (4 atoms, 9×9×9 k-mesh, 3×3×3 q-mesh, 22×22×22 fine k- and q-mesh): 7.4 min on 60 vCPUs (AMD EPYC).", "Together these used 7.5 vCPU-hours."]}}